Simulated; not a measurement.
{"formula": "MgCdSe2", "space_group": "P-4m2", "property": "Seebeck coefficient against doping and temperature", "of": {"carriers": "electrons"}, "method": {"name": "Boltzmann equation at a constant relaxation time, on r²SCAN's bands with spin–orbit coupling and without rVV10", "program": "The DFT code and BoltzTraP2 26.3.1"}, "notes": ["BoltzTraP2 interpolated the bands from 150 k-points that symmetry leaves distinct, and misses further points near the edges by about 1 meV.", "Each mass is that of one parabolic band with as many electrons and the same conductivity or Seebeck coefficient.", "The values without an axis are for grains of all orientations side by side.", "While one sign of carrier conducts, the coefficient depends on how the relaxation time changes with energy, and not on its length. The second set of values has scattering in proportion to the density of states, which in doped crystals missed measurements by more, nearly always falling short, and sometimes had the wrong sign.", "The highest power factor is sought among the dopings of 10¹⁷ to 10²¹ per cm³ that give the coefficient the carriers' own sign, and leave the Fermi level within 0.5 eV of the gap.", "Doping only moves the Fermi level in the static crystal's bands, which is crude at 10²¹ per cm³. Phonon drag and polarons are left out, and whether the crystal can be so doped or so heated isn't calculated.", "The remaining notes are on the crystal's structure and ground state.", "The gap in r²SCAN+rVV10 is typically 20 to 30% too narrow, by our tests."], "caution": "Some of these results are doubtful; see the notes after them.", "structure": {"cell": {"a": 4.263, "c": 5.982}, "sites": [["Mg", "1a", 0, 0, 0], ["Cd", "1c", 0.5, 0.5, 0.5], ["Se", "2g", 0, 0.5, 0.2389]], "relaxed_in": "r²SCAN+rVV10", "starting_structure": "a calculated one, made by putting other elements into a structure from the Materials Project or the Crystallography Open Database and relaxing it with the learned potential PET-OMat"}, "values": {"net_doping_per_cm3": [1e+18, 1e+19, 1e+20, 1e+21], "seebeck_coefficient_microvolt_per_K": {"300 K": [-270, -104, -27, null], "600 K": [-360, -175, -55, null], "900 K": [-415, -225, -81, null]}, "seebeck_coefficient_with_scattering_by_density_of_states_microvolt_per_K": {"300 K": [-220, -69, -10, null], "600 K": [-306, -127, -22, null], "900 K": [-358, -170, -37, null]}, "seebeck_coefficient_by_axis_microvolt_per_K": {"a": {"300 K": [-270, -104, -27, null], "600 K": [-360, -175, -54, null], "900 K": [-415, -225, -80, null]}, "c": {"300 K": [-270, -105, -28, null], "600 K": [-361, -176, -55, null], "900 K": [-416, -226, -82, null]}}, "conductivity_over_relaxation_time_1e18_per_ohm_m_s": {"300 K": [0.16, 1.5, 12, null], "600 K": [0.15, 1.4, 12, null], "900 K": [0.14, 1.4, 11, null]}, "conductivity_over_relaxation_time_by_axis_1e18_per_ohm_m_s": {"a": {"300 K": [0.16, 1.5, 12, null], "600 K": [0.15, 1.5, 12, null], "900 K": [0.14, 1.4, 11, null]}, "c": {"300 K": [0.15, 1.4, 11, null], "600 K": [0.14, 1.3, 11, null], "900 K": [0.13, 1.3, 11, null]}}, "fermi_level_above_the_conduction_band_bottom_eV": {"300 K": [-0.01, 0.09, 0.38, null], "600 K": [-0.08, 0.06, 0.38, null], "900 K": [-0.18, 0.02, 0.36, null]}, "conductivity_mass_in_electron_masses": {"300 K": [0.18, 0.19, 0.24, null], "600 K": [0.19, 0.2, 0.24, null], "900 K": [0.2, 0.21, 0.25, null]}, "seebeck_mass_in_electron_masses": {"300 K": [0.17, 0.18, 0.2, null], "600 K": [0.18, 0.18, 0.2, null], "900 K": [0.18, 0.18, 0.2, null]}, "highest_power_factor_over_relaxation_time_1e10_W_per_m_K2_s": {"300 K": 1.7, "600 K": 4.6, "900 K": 8.2}, "doping_at_that_power_factor_per_cm3": {"300 K": 6e+18, "600 K": 2e+19, "900 K": 4e+19}, "seebeck_coefficient_at_that_power_factor_microvolt_per_K": {"300 K": -134, "600 K": -134, "900 K": -135}, "gap_of_these_bands_eV": 1.98}, "ground_state": {"method": "r²SCAN+rVV10", "program": "dft", "energy_above_hull_meV_per_atom": 14, "magnetic_order": "none"}, "notes_on_the_results": {"notes": ["The bands have a gap of 1.98 eV, against a gap of 2.09 eV without spin–orbit coupling.", "Within 0.3 eV of their bottom, the conduction bands have minima at Γ (one valley).", "A null Seebeck coefficient at one doping is where the Fermi level would lie over 0.5 eV beyond the gap, which wasn't calculated."], "on_the_method": {"known_error": "In our only tests with gaps over 1 eV in r²SCAN, on three oxides and TiCoSb, whose gaps reach 2.2 eV, it fell short of all 14 measured coefficients, typically by a third."}}, "run_times": {"this_property": ["r²SCAN single point, 2 runs (4 atoms): 6 s (96 k-points) and 6 s (360 k-points) on 4 vCPUs.", "r²SCAN single point with band energies, 2 runs (4 atoms, 96 k-points): 7 s (bands at 78 k-points) and 9 s (bands at 3 k-points) on 4 vCPUs (Intel Xeon).", "r²SCAN+SOC single point with band energies, 3 runs (4 atoms, 96 k-points): from 11 s (bands at 3 k-points) to 19 s (bands at 48 k-points) on 4 vCPUs (AMD EPYC), summing to 45 s.", "r²SCAN+SOC single point with band energies (4 atoms, 96 k-points, bands at 87 k-points): 12 s on 16 vCPUs (AMD EPYC).", "BoltzTraP2, band interpolation and Boltzmann transport (4 atoms, 10 bands, 150 irreducible k-points): 16 s on 4 vCPUs (AMD EPYC).", "BoltzTraP2, band interpolation and search for valleys (4 atoms, 10 bands, 150 irreducible k-points): 14 s on 4 vCPUs (AMD EPYC).", "Together these used 10 vCPU-minutes."]}}